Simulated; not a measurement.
{"formula": "Y5AlGe2", "space_group": "I4/mcm", "property": "relaxed structure and formation energy", "method": {"name": "r²SCAN", "program": "dft", "known_error": "On alloys and other crystals with few anions or none in our tests, it missed measured formation enthalpies by 0.05 eV per atom and volumes by 1.5% on average. Its competing phases and elements may have used any of our builds. Put on one zero, their energies agreed within 0.13 meV per atom in nine of ten, but about one magnetic run in fifty ended in another state."}, "notes": ["A learned potential took the relaxation's first steps, and DFT finished it. No distortion of lower symmetry was looked for, except any that an order of spins or orbitals brings, so the crystal may be unstable against one.", "In our tests the cohesive energies of 22 transition metals missed by 0.4 eV per atom on average, and a compound carries its elements' errors in proportion.", "The states at the Fermi level are averaged over about 0.1 eV.", "A label such as Y1 counts that element's sites, in the structure's order.", "The formation energy is relative to hcp Y (ferromagnetic in r²SCAN, unlike the real metal; the moments lower that metal by about 40 meV per Y atom), fcc Al and diamond Ge.", "Our list of phases has no other structure of this formula, so none was compared."], "values": {"formation_energy_eV_per_atom": -0.708, "energy_above_hull_meV_per_atom": 36, "cohesive_energy_eV_per_atom": 4.7, "band_gap_eV": 0.0, "states_at_fermi_level_per_eV_per_atom": 0.49, "unenhanced_sommerfeld_coefficient_mJ_per_K2_per_mol_of_atoms": 1.17, "density_g_per_cm3": 4.9, "volume_Å3_per_atom": 26.13, "magnetic_order": "antiferromagnetic", "kind_of_order_is_decided_in_this_method": true, "net_moment_μB_per_formula_unit": 0.0, "dimensions_of_bonding": 3, "is_polar": false, "nearest_neighbours_Å": {"Y–Ge": 2.9, "Y–Al": 3.28}, "neighbours": {"Y1": "4 Ge at 3.00 Å, 2 Al at 3.43 Å and 8 Y at 3.51 Å", "Y2": "3 Ge (1 at 2.90 and 2 at 3.07 Å), 2 Al at 3.28 Å and 4 Y (2 at 3.51, 1 at 3.56 and 1 at 3.57 Å)", "Al": "10 Y (8 at 3.28 and 2 at 3.43 Å)", "Ge": "8 Y (2 at 2.90, 2 at 3.00 and 4 at 3.07 Å)"}, "shortest_distances_of_other_pairs_Å": {"Ge–Ge": 3.16}, "lowest_mixture_of_other_formulas": [{"formula": "Y3AlGe", "space_group": "Fmm2", "share_of_atoms": 0.625, "formation_energy_eV_per_atom": -0.697, "structure_is_by_analogy": true}, {"formula": "Y5Ge3", "space_group": "P6_3/mcm", "share_of_atoms": 0.333, "formation_energy_eV_per_atom": -0.927, "structure_is_from": "the Materials Project"}, {"formula": "Y", "share_of_atoms": 0.042}], "energy_above_that_mixture_meV_per_atom": 36}, "structure": {"cell": {"a": 7.802, "c": 13.737}, "sites": [["Y", "4c", 0, 0, 0], ["Y", "16l", 0.1613, 0.6613, 0.1414], ["Al", "4a", 0, 0, 0.25], ["Ge", "8h", 0.3567, 0.8567, 0]], "relaxed_in": "r²SCAN", "before_relaxation": {"source": "a guess, made by putting other elements into a known structure and scaling its cell", "space_group": "I4/mcm", "cell": {"a": 7.71, "c": 13.939}, "sites": [["Y", "4c", 0, 0, 0], ["Y", "16l", 0.1651, 0.6651, 0.139], ["Al", "4a", 0, 0, 0.25], ["Ge", "8h", 0.3668, 0.8668, 0]]}}, "notes_on_the_results": {"notes": ["The hull is built from a list of measured and predicted phases of these elements, in the same method. Most of those were relaxed by a learned potential and then loosely by DFT, which in a few left the potential's cell as it was. Unlike the crystal, the competing phases and elements weren't searched for opposed orders of spins that no one atom holds, which could lower some of them.", "Each spin is spread over several atoms or lies between them. The spin density's absolute value adds up to 0.83 μB per formula unit, and the moments within atomic spheres, without their signs, to 0.18. The state that counts as parallel spins has a net moment of 0.66 μB per formula unit. DFT often gives a metal weak moments that the real one lacks, so this one's may not be real."]}, "run_times": {"relaxation_and_ground_state": ["The learned potential PET-MAD, first guess at the structure, which DFT may not use (16 atoms): 11 s on 4 vCPUs (AMD EPYC).", "r²SCAN single point, 6 runs (16 atoms): from 12 s (75 k-points, light settings) to 2.8 min (75 k-points, spin-polarised, light settings) on 4 vCPUs (Intel Xeon), summing to 6.2 min.", "r²SCAN single point, 6 runs (16 atoms): from 10 s (245 k-points) to 45 s (75 k-points, spin-polarised, light settings) on 16 vCPUs (Intel Xeon), summing to 2.9 min.", "r²SCAN relaxation, 2 runs (16 atoms, 5×5×5 k-mesh): 11 s (4 steps) and 39 s (spin-polarised, 5 steps) on 16 vCPUs (Intel Xeon).", "r²SCAN single point, 17 runs (spin-polarised): from 25 s (16 atoms, 36 k-points, light settings) to 11 min (32 atoms, 128 k-points) on 4 vCPUs (Intel Xeon), summing to 58 min.", "r²SCAN single point, 2 runs (32 atoms, 128 k-points, spin-polarised): 2.7 to 9.0 min each on 16 vCPUs (Intel Xeon).", "r²SCAN single point (32 atoms, 32 k-points, spin-polarised, light settings): 4.9 min on 4 vCPUs (Intel Xeon).", "r²SCAN single point with band energies (16 atoms, 245 k-points, bands at 70 k-points, spin-polarised): 10 min on 4 vCPUs (Intel Xeon).", "Together these used 9.4 vCPU-hours."]}}